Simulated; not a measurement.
{"formula": "Sc2CoZn3", "space_group": "R-3m", "property": "orbital make-up of the electronic states", "method": {"name": "r²SCAN, with Löwdin's projections of the states", "program": "our DFT code", "known_error": "In our tests on 61 crystals, our DFT code and VASP agreed within 0.05 eV on a centre and 1 point on a share nine times in ten, but another choice of orbitals often changes a share by 10 to 60% of itself, and typically moves a centre by 0.1 eV, or by 0.3 for an early metal's d and 0.7 for a metal's p."}, "notes": ["Our DFT code projects the states on free atoms' orbitals, made orthogonal by Löwdin's method, and our own script averages over energy, so counts and shares are approximate.", "A shell's centre is the mean energy of the middle 80% of its filled states, over all its element's atoms, and its marks are the means around their 10% and 90% points. Its count includes its share of the bonds, so a formally empty shell has one too.", "In our tests against measurement (in arXiv:1505.05245 and arXiv:2007.11150), r²SCAN put the d states of Zn and Cd 1.6 to 3.2 eV too high.", "Energies are from the Fermi level, and states are counted down to −12 eV, or −17 for Sc 3d and Zn 3d. A shell may have gaps between its marks, so its centre is a mean and needn't be a level. Weight in a distant band can pull a mark far out, and the centre too.", "Densities of states are of both spins, and are converged to about 5%, except beside narrow peaks and in dips. Those at the Fermi level are averaged over about 0.1 eV, so beside a steep edge they take in its tail.", "The rest of the states lies in shells that aren't named, such as most elements' outer s, or in no orbital, as between the atoms. Most metals' empty p shells aren't projected on, so their neighbours' counts and shares take in part of that weight.", "The d shell of Sc is wide enough to take in part of the neighbours' states, so its weight in the filled states and at the Fermi level can be too high.", "The remaining notes are on the crystal's structure and ground state.", "r²SCAN puts the magnetic metals Cr, Fe and Co too low in energy beside many of their compounds, so one that has been made can seem unstable, most of all where that element is among its competing phases.", "r²SCAN can give a metal moments that are too large, or that the real one lacks, and can choose the wrong order."], "values": {"filled_shells": {"Sc 3d": {"electrons_per_atom": 2.1, "centre_eV": -1.6, "lower_mark_eV": -5.1, "upper_mark_eV": -0.3}, "Co 3d": {"electrons_per_atom": 7.9, "centre_eV": -1.96, "lower_mark_eV": -3.2, "upper_mark_eV": -0.8}, "Zn 3d": {"electrons_per_atom": 9.9, "centre_eV": -7.39, "lower_mark_eV": -7.9, "upper_mark_eV": -7.0}}, "states_at_the_fermi_level_per_eV_per_atom": 0.53, "mean_states_per_eV_per_atom_in_ranges_from_the_fermi_level": {"−1.5 to 0 eV": 0.82, "−0.3 to 0 eV": 0.56, "0 to 0.3 eV": 0.58, "0 to 1.5 eV": 0.81}, "shares_at_the_fermi_level_percent": {"Sc 3d": 54, "Co 3d": 13, "Zn 3d": 1, "the rest": 32}, "states_at_the_fermi_level_per_eV_per_atom_of_its_element": {"Sc 3d": 0.85, "Co 3d": 0.41, "Zn 3d": 0.012}}, "structure": {"cell": {"a": 5.069, "c": 12.741}, "sites": [["Sc", "6c", 0, 0, 0.3736], ["Co", "3a", 0, 0, 0], ["Zn", "9d", 0.5, 0, 0.5]], "relaxed_in": "r²SCAN", "starting_structure": "a calculated one from the Alexandria database"}, "ground_state": {"method": "r²SCAN", "program": "our DFT code", "energy_above_hull_meV_per_atom": 37, "magnetic_order": "ferromagnetic"}, "notes_on_the_results": {"notes": ["Within 1.5 eV of the Fermi level the density of states, per eV and atom and averaged over about 0.1 eV, is highest (1.35) at −1.10 eV. It stays above half of that from −1.63 to −0.58 eV, which reaches beyond those 1.5 eV. Within 1.5 eV of the Fermi level it is lowest (0.53) at +0.05 eV."]}, "run_times": {"this_property": ["Our DFT code, r²SCAN single point with density of states (6 atoms, 9×9×9 k-mesh, 16×16×16 k-mesh for the density of states, spin-polarised): 24 s on 16 vCPUs (AMD EPYC)."]}}